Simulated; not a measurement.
{"formula": "Li8N2Se", "space_group": "I4_1md", "property": "large polarons", "method": {"name": "r²SCAN, by Fröhlich's model and Feynman's solution of it, from the band masses, the Born charges and the vibrations at Γ", "program": "dft", "known_error": "In our tests on six simple semiconductors and halides, the electrons' coupling lay within 20% of the value that follows from measurements in five (listed by Devreese, arXiv:cond-mat/0004497) and was half of it in CuCl (whose measured phonon we took from memory), and holes, edges of d or f bands and compounds of Pb, Bi or Po weren't tested."}, "notes": ["Spin–orbit coupling is left out. Where an edge is made of the levels of Se, other than s levels, it can change that carrier's mass severalfold, and the other values change with the mass.", "Masses are in electron masses, at the polar phonons' energy from each band edge, and α is the Fröhlich coupling. The model leaves out short-range forces, which can trap a carrier whatever its α.", "Here k is in the reciprocal vectors of the cell that is given.", "The remaining notes are on the crystal's structure and ground state.", "The gap in r²SCAN is typically 20 to 30% too narrow, by our tests."], "structure": {"cell": {"a": 7.02, "c": 9.897}, "sites": [["Li", "4a", 0, 0, 0], ["Li", "4a", 0, 0, 0.4229], ["Li", "8b", 0, 0.1533, 0.1935], ["Li", "16c", 0.1881, 0.2353, 0.5584], ["N", "8b", 0, 0.2685, 0.3841], ["Se", "4a", 0, 0, 0.7349]], "relaxed_in": "r²SCAN", "starting_structure": "a calculated one from the Materials Project"}, "values": {"electron_frohlich_coupling": 1.61, "electron_polaron_binding_meV": 74, "electron_polaron_mass_m_e": 0.49, "hole_frohlich_coupling": null, "hole_polaron_binding_meV": null, "hole_polaron_mass_m_e": null, "mean_longitudinal_polar_phonon_meV": 45}, "ground_state": {"method": "r²SCAN", "program": "dft", "energy_above_hull_meV_per_atom": 0, "magnetic_order": "none"}, "notes_on_the_results": {"notes": ["ε∞ is 4.97 and ε₀ is 18.6, and 1/ε∞ − 1/ε₀, as a mean over directions, is 0.147. The longitudinal polar modes that screen most lie between 18 and 80 meV. One mean stands for them only roughly.", "Electrons, at Γ: the conductivity mass is 0.37, and α uses ⟨√m⟩² = 0.36. Summed over the polar modes, α is 1.61, and with a mean phonon of 45 meV the length √(ħ/2mω) is 15.4 Å. The polaron is bound by 74.0 meV, and its mass is 0.49.", "Holes, at Γ: the conductivity mass is 5.4, and α uses ⟨√m⟩² = 11. Summed over the polar modes, α is 8.95, and with a mean phonon of 45 meV the length √(ħ/2mω) is 2.8 Å. The polaron is bound by 510 meV, and its mass is 410. With the band's anisotropy, the coupling adds to the polaron's mass, to first order, as α = 10.40 would in a round band. By direction and band, the masses run from about 0.73 to 70 or more, so one mass stands for them only roughly. The polaron's binding and mass are unsure, since so strongly coupled a carrier may well trap itself and hop, which a large polaron's model doesn't describe. Many carriers would lie further from the edge than the band was followed, so the conductivity mass and the polaron's mass are rough. None of these numbers for the holes counts as a value, since in some directions their band turns back short of the energy at which its mass is fitted, so that the fitted masses jump from one direction to the next, and since in r²SCAN another valley at a point near k = (0.32, 0, 0.35), or a flat stretch of the band, lies within 0.05 eV of their edge, and the model leaves that out.", "Each band within 0.12 eV of an edge is calculated out to 0.4 Å⁻¹ from it, and interpolated smoothly between the calculated directions. The conductivity mass is from the carriers' mean squared speed in those bands, by Boltzmann's weights. Their kT is set to two fifths of the phonons' energy, so that a parabolic band's current would be carried at that energy.", "For the coupling and the range of masses, a band is taken as a parabola in each direction, which understates α and the polaron's mass where it flattens further out. Where it doesn't reach the phonons' energy, the parabola is fitted where it comes nearest to that, and is rough. In the coupling, a split-off band counts by its Boltzmann factor at 300 K, or is left out if it's over 0.04 eV away and flat in some direction. A polaron's mass is the conductivity mass times the factor that Feynman's whole solution gives for the ellipsoid that best fits its band."]}, "run_times": {"this_property": ["r²SCAN DFPT Γ-point phonons, permittivity and Born charges with their ground state (22 atoms, 75 k-points, further k-points of its own for the field's response): 41 s on 16 vCPUs (AMD EPYC).", "r²SCAN single point with band energies (22 atoms, 75 k-points, bands at 49 k-points): 9 s on 16 vCPUs (AMD EPYC).", "r²SCAN single point with band energies, 2 runs (22 atoms, 75 k-points): 16 s (bands at 18 k-points) and 19 s (bands at 26 k-points) on 4 vCPUs (AMD EPYC).", "Together these used 16 vCPU-minutes."]}}